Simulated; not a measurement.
{"formula": "HfV2Ga4", "space_group": "I4/mmm", "property": "electric field gradients and quadrupole couplings", "method": {"name": "r²SCAN", "program": "dft", "known_error": "In our tests on 74 crystals, none a known magnet or with a U, 83 quadrupole couplings lay typically 10% from the measured ones, but small ones can be far off, and in four salts with nearly degenerate d orbitals Fe's Mössbauer splittings were mostly 1.6 to 3 times too large."}, "notes": ["The gradients are for atoms at rest. Vzz is the tensor's principal value of largest size. A coupling is the size of eQVzz/h, for the isotope's tabulated quadrupole moment Q (Stone, IAEA, INDC(NDS)-0833, 2021).", "Spin–orbit coupling is left out, which can move the gradients at and beside Hf. In our tests it moved some heavy elements' by next to nothing, and Bi's in Bi₂Se₃ by over half.", "The gradients are those of the magnetic state, whose order, uneven filling of the orbitals or slight distortion can give a site a gradient or an asymmetry that the structure's symmetry forbids. Where it makes a site's atoms differ, the largest is given. An NQR line leaves out the hyperfine field of that order, which would split it."], "caution": "Some of these results are doubtful; see the notes after them.", "values": {"sites": {"Hf": {"Vzz_1e21_V_per_m2": 17.1, "asymmetry": 0.0, "isotope": "177Hf", "quadrupole_coupling_size_MHz": 1391, "highest_NQR_line_MHz": 298}, "V": {"Vzz_1e21_V_per_m2": -4.32, "asymmetry": 0.0, "isotope": "51V", "quadrupole_coupling_size_MHz": 5.43, "highest_NQR_line_MHz": 1.16}, "Ga": {"Vzz_1e21_V_per_m2": -5.8, "asymmetry": 0.46, "Vzz_axis": "at right angles to c", "isotope": "69Ga", "quadrupole_coupling_size_MHz": 24.0, "highest_NQR_line_MHz": 12.4}}}, "structure": {"cell": {"a": 6.421, "c": 5.206}, "sites": [["Hf", "2a", 0, 0, 0], ["V", "4d", 0, 0.5, 0.25], ["Ga", "8h", 0.3031, 0.3031, 0]], "relaxed_in": "r²SCAN", "starting_structure": "a calculated one from the Materials Project"}, "ground_state": {"method": "r²SCAN", "program": "dft", "energy_above_hull_meV_per_atom": 0, "magnetic_order": "antiferromagnetic"}, "notes_on_the_results": {"notes": ["By Löwdin's projections, Ga's p orbital along the axis of Vzz holds 0.88 electrons, and the two across it 0.78 each on average. These counts move charge from anions to cations, so they compare only between sites with like neighbours, and to about 0.03 electron. So small an imbalance says little about the gradient.", "At Hf and V, a coarser mesh of k-points may change the gradient by up to a quarter, or by 0.04 × 10²¹ V/m² where it is small.", "The remaining notes are on the crystal's structure and ground state.", "Only some starts reach its moments, and DFT often gives such a metal moments that the real one lacks, so this one's may not be real."]}, "run_times": {"this_property": ["r²SCAN single point with electric field gradients, 2 runs (14 atoms, spin-polarised): 12 s (432 k-points) and 26 s (864 k-points) on 16 vCPUs.", "r²SCAN single point (14 atoms, 432 k-points, spin-polarised): 27 s on 16 vCPUs (AMD EPYC).", "Together these used 17 vCPU-minutes."]}}